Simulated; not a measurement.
{"formula": "Sr2IrPtAl4", "space_group": "Amm2", "property": "relaxed structure and formation energy", "method": {"name": "r²SCAN", "program": "dft", "known_error": "On alloys and other crystals with few anions or none in our tests, it missed measured formation enthalpies by 0.05 eV per atom and volumes by 1.5% on average. Its competing phases and elements may have used one too. Put on one zero, their energies agreed within 0.13 meV per atom in nine of ten, but about one magnetic run in fifty ended in another state."}, "notes": ["A learned potential took the relaxation's first steps, and DFT finished it. No distortion of lower symmetry was looked for, except any that an order of spins or orbitals brings, so the crystal may be unstable against one.", "The values with spin–orbit coupling rest on a further run, with no atom moved. All the others leave it out.", "The hull is built from a list of measured and predicted phases of these elements, in the same method. Most of those were relaxed by a learned potential and then loosely by DFT, which in a few left the potential's cell as it was.", "In our tests the cohesive energies of 22 transition metals missed by 0.4 eV per atom on average, and a compound carries its elements' errors in proportion.", "The states at the Fermi level are averaged over about 0.1 eV.", "A label such as Sr1 counts that element's sites, in the structure's order.", "Our list of phases has no other structure of this formula, so none was compared."], "values": {"formation_energy_eV_per_atom": -0.807, "energy_above_hull_meV_per_atom": 0, "cohesive_energy_eV_per_atom": 4.65, "band_gap_eV": 0.0, "states_at_fermi_level_per_eV_per_atom": 0.46, "unenhanced_sommerfeld_coefficient_mJ_per_K2_per_mol_of_atoms": 1.08, "density_g_per_cm3": 6.24, "volume_Å3_per_atom": 22.3, "magnetic_order": "none", "formation_energy_with_spin_orbit_eV_per_atom": -0.8, "band_gap_with_spin_orbit_eV": 0.0, "states_at_fermi_level_with_spin_orbit_per_eV_per_atom": 0.45, "dimensions_of_bonding": 3, "is_polar": true, "nearest_neighbours_Å": {"Ir–Al": 2.53, "Pt–Al": 2.57, "Sr–Ir": 3.07, "Sr–Pt": 3.09}, "neighbours": {"Sr1": "3 Ir (1 at 3.07 and 2 at 3.41 Å), 10 Al (2 at 3.37, 4 at 3.47 and 4 at 3.67 Å) and 2 Sr at 3.83 Å", "Sr2": "3 Pt (1 at 3.09 and 2 at 3.40 Å), 10 Al (2 at 3.38, 4 at 3.50 and 4 at 3.69 Å) and 2 Sr at 3.83 Å", "Ir": "6 Al (2 at 2.53 and 4 at 2.54 Å) and 3 Sr (1 at 3.07 and 2 at 3.41 Å)", "Pt": "6 Al at 2.57 Å and 3 Sr (1 at 3.09 and 2 at 3.40 Å)", "Al1": "2 Ir at 2.54 Å, 1 Pt at 2.57 Å, 3 Al (1 at 2.71 and 2 at 2.75 Å) and 5 Sr (1 at 3.37, 2 at 3.50 and 2 at 3.67 Å)", "Al2": "1 Ir at 2.53 Å, 2 Pt at 2.57 Å, 3 Al (2 at 2.75 and 1 at 2.81 Å) and 5 Sr (1 at 3.38, 2 at 3.47 and 2 at 3.69 Å)"}, "lowest_mixture_of_other_formulas": [{"formula": "SrIrAl2", "space_group": "Cmcm", "share_of_atoms": 0.5, "formation_energy_eV_per_atom": -0.721, "structure_is_by_analogy": true}, {"formula": "SrPtAl2", "space_group": "Cmcm", "share_of_atoms": 0.5, "formation_energy_eV_per_atom": -0.888, "structure_is_by_analogy": true}], "energy_above_that_mixture_meV_per_atom": -3}, "structure": {"cell": {"a": 7.336, "b": 4.227, "c": 11.506}, "sites": [["Sr", "2a", 0, 0, 0], ["Sr", "2b", 0.5, 0, 0.0972], ["Ir", "2a", 0, 0, 0.267], ["Pt", "2b", 0.5, 0, 0.829], ["Al", "4c", 0.1849, 0, 0.7323], ["Al", "4c", 0.3088, 0, 0.364]], "relaxed_in": "r²SCAN", "before_relaxation": {"source": "a calculated one from the Open Quantum Materials Database", "space_group": "Amm2", "cell": {"a": 7.396, "b": 4.233, "c": 11.414}, "sites": [["Sr", "2a", 0, 0, 0], ["Sr", "2b", 0.5, 0, 0.0998], ["Ir", "2a", 0, 0, 0.269], ["Pt", "2b", 0.5, 0, 0.8294], ["Al", "4c", 0.1865, 0, 0.7297], ["Al", "4c", 0.3075, 0, 0.3695]]}}, "notes_on_the_results": {"notes": ["The formation energy is relative to fcc Sr (ferromagnetic in r²SCAN, unlike the real metal; the moments lower it by about 8 meV per atom), fcc Ir, fcc Pt and fcc Al.", "No moments survive from a start with parallel spins."]}, "run_times": {"relaxation_and_ground_state": ["The learned potential PET-MAD, first guess at the structure, which DFT may not use (8 atoms): 12 s on 4 vCPUs (Intel Xeon).", "r²SCAN single point, 4 runs (8 atoms): from 9 s (192 k-points, light settings) to 29 s (540 k-points) on 4 vCPUs (AMD EPYC), summing to 80 s.", "r²SCAN relaxation, 2 runs (8 atoms): 13 s (240 k-points, 6 steps) and 16 s (540 k-points, 4 steps) on 16 vCPUs (AMD EPYC).", "r²SCAN single point with band energies (8 atoms, 240 k-points, bands at 244 k-points): 22 s on 16 vCPUs (AMD EPYC).", "r²SCAN single point with density of states (8 atoms, 108 k-points, 864-point k-mesh for the density of states): 25 s on 4 vCPUs (AMD EPYC).", "r²SCAN+SOC single point with density of states (8 atoms, 108 k-points, 864-point k-mesh for the density of states): 29 s on 16 vCPUs (AMD EPYC).", "Together these used 29 vCPU-minutes."]}}